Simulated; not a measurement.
{"series": "Films of MgPtSb (space group F-43m) with diffuse faces", "what_changes": "the face and the current's direction", "about": "These values are gathered from the members' own records, and the series may have further members that aren't given here. A pair of members is compared in the methods that have both. The methods disagree on it if two put it in opposite orders, each by more than any stated margin, and it's otherwise too close to tell if one is within that margin. Signs are counted likewise. A percentage is null where the mean size is within the margin. Agreement between methods doesn't show that they're right.", "quantities": [{"quantity": "the resistivity at 10 nm and 295 K, in µΩ cm", "methods_and_checks": ["Plane-wave PAW DFT, on perfect crystals, each at its functional's own 0 K lattice. Each film or square line is a flawless single crystal at 295 K, with the bulk's bands, and with walls that are assumed to scatter every electron diffusely. Grain boundaries, liners, surface states and confinement are left out, so the narrowest widths only show that model's limit. It's solved in the relaxation-time approximation, in which each state takes the transport time of the nearest patch of the Fermi surface in the bulk's full Boltzmann solution for scattering by phonons. A mean is over 192 evenly spread orientations, as for long grains in series. This model passed its lab check on elemental metals' films. With diffuse faces the main method differed from 16 measured rises in resistivity of thin single-crystal films, of 6 elemental metals and nearly all from one laboratory, by 39% on average (12 too low), where our limit for passing is 50%, and gave about half of the one magnet's. It differed from 12 less certain values by a factor of 1.5 on average. An earlier study of this model missed a stricter limit on more films. Lines are unchecked. No compound has a firm check. The indices count a conventional cell whose a, b and c are 6.29, 6.29 and 6.29 Å."], "members": [{"member": "(001), with the current along [110]", "r²SCAN": 17.6, "PBEsol": 17.9, "RPBE": 21.6, "r²SCAN with spin–orbit coupling": 17.4}, {"member": "(001), with the current at right angles to [110]", "r²SCAN": 17.6, "PBEsol": 17.9, "RPBE": 21.6, "r²SCAN with spin–orbit coupling": 17.4}, {"member": "(110), with the current along [1-10]", "r²SCAN": 16.2, "PBEsol": 16.3, "RPBE": 20.2, "r²SCAN with spin–orbit coupling": 18.1}, {"member": "(110), with the current at right angles to [1-10]", "r²SCAN": 16.4, "PBEsol": 16.7, "RPBE": 20.5, "r²SCAN with spin–orbit coupling": 16.7}, {"member": "(111), with the current along [10-1]", "r²SCAN": 17.7, "PBEsol": 17.9, "RPBE": 21.7, "r²SCAN with spin–orbit coupling": 19.3}, {"member": "(111), with the current at right angles to [10-1]", "r²SCAN": 17.7, "PBEsol": 17.9, "RPBE": 21.7, "r²SCAN with spin–orbit coupling": 19.3}], "agreement": {"margin": 0.2, "all methods": {"on_each_member's_sign": {"agree": 6, "disagree": 0}, "on_each_pair's_order": {"agree": 6, "disagree": 3, "too_close_to_tell": 6}}, "PBEsol against r²SCAN": {"on_each_member's_sign": {"agree": 6, "disagree": 0}, "on_each_pair's_order": {"agree": 8, "disagree": 0, "too_close_to_tell": 7}, "mean_difference": 0.233, "mean_absolute_difference_as_percent_of_the_mean_size": 1.4, "mean_absolute_difference_in_changes_between_members_as_percent_of_their_mean_size": 12.3}, "RPBE against r²SCAN": {"on_each_member's_sign": {"agree": 6, "disagree": 0}, "on_each_pair's_order": {"agree": 8, "disagree": 0, "too_close_to_tell": 7}, "mean_difference": 4.02, "mean_absolute_difference_as_percent_of_the_mean_size": 23.4, "mean_absolute_difference_in_changes_between_members_as_percent_of_their_mean_size": 4.4}, "r²SCAN with spin–orbit coupling against r²SCAN": {"on_each_member's_sign": {"agree": 6, "disagree": 0}, "on_each_pair's_order": {"agree": 6, "disagree": 2, "too_close_to_tell": 7}, "mean_difference": 0.833, "mean_absolute_difference_as_percent_of_the_mean_size": 5.6, "mean_absolute_difference_in_changes_between_members_as_percent_of_their_mean_size": 150.9}}}]}